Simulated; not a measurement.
{"formula": "Ba4B11O20F", "space_group": "Cmc2_1", "property": "the band gap in LAK, TASK, mTASK or HLE17, semilocal stand-ins for a hybrid", "method": {"name": "a meta-GGA made for gaps, starting from the crystal as relaxed in r²SCAN", "program": "VASP 6.6.1", "settings": {"functional": "HLE17"}, "run_in": "HLE17", "in_general": "Each meta-GGA is self-consistent on the ground state's structure and magnetic order, without spin–orbit coupling. Against measured gaps, our mean signed errors for s–p semiconductors and for insulators over 4.5 eV were: TASK +0.1 and −0.5 eV, mTASK +0.4 and +0.5, LAK −0.2 and −2.4, HLE17 −0.3 and −1.7, and r²SCAN −0.6 and −2.5. All were low for oxides with empty d shells, and TASK averaged −0.7 in oxides and fluorides. VASP gives the levels, and our own scripts find the band edges. Any check in GPAW calls Libxc through a wrapper of our own for LAK and HLE17, and makes some of its PAW files afresh.", "caveats": ["HLE17's authors scaled its exchange and correlation empirically, partly to match semiconductors' measured band gaps, and this crystal may have been among those used."]}, "structure": {"cell": {"a": 18.841, "b": 10.727, "c": 8.648}, "sites": [["Ba", "4a", 0, 0.0845, 0], ["Ba", "4a", 0, 0.3283, 0.3689], ["Ba", "8b", 0.1728, 0.2519, 0.7037], ["B", "4a", 0, 0.3279, 0.7795], ["B", "8b", 0.0652, 0.4167, 0.0112], ["B", "8b", 0.148, 0.2536, 0.1033], ["B", "8b", 0.1627, 0.0993, 0.3143], ["B", "8b", 0.1798, 0.032, 0.0493], ["B", "8b", 0.19, 0.4671, 0.0295], ["O", "4a", 0, 0.2421, 0.6663], ["O", "4a", 0, 0.4761, 0.0544], ["O", "8b", 0.063, 0.369, 0.8481], ["O", "8b", 0.08, 0.3129, 0.1144], ["O", "8b", 0.1224, 0.4878, 0.5188], ["O", "8b", 0.1425, 0.1435, 0.0029], ["O", "8b", 0.1535, 0.0794, 0.4688], ["O", "8b", 0.1652, 0.0014, 0.214], ["O", "8b", 0.1713, 0.2185, 0.262], ["O", "8b", 0.203, 0.3409, 0.0395], ["O", "8b", 0.2434, 0.4471, 0.5291], ["F", "4a", 0, 0.0888, 0.2957]], "relaxed_in": "r²SCAN", "starting_structure": "a measured one from the Crystallography Open Database"}, "values": {"band_gap_in_HLE17_in_eV": 6.47, "excess_of_the_least_direct_gap_over_the_band_gap_in_HLE17_in_eV": 0}, "notes_on_the_results": {"notes": ["Band gap in HLE17, by VASP, on the structure that r²SCAN gave: 6.47 eV, direct, at Γ.", "Band gap in r²SCAN itself, by our DFT code in the ground state: 5.59 eV, direct, at Γ."]}, "run_times": {"this_calculation": ["VASP, HLE17 ground state and band-edge search (72 atoms, 16 k-points): 79 min on 16 vCPUs (AMD EPYC)."]}}